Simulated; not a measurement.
{"formula": "Eu3InP3", "space_group": "Pnma", "property": "magnetic ground state among collinear orders", "method": {"name": "r²SCAN+rVV10", "program": "dft", "known_error": "On compounds whose moments are Eu's in our tests, it told rightly whether a magnet has a net moment or is an antiferromagnet in 40 of 65, gave a net moment to 25 of the 51 antiferromagnets, and gave moments to all 6 that have no magnetic order. Its competing phases and elements may have used any of our builds. Put on one zero, their energies agreed within 0.13 meV per atom in nine of ten, but about one magnetic run in fifty ended in another state."}, "notes": ["The moments are spins alone, and a site's is that within a sphere whose radius is about 0.4 of its atom's shortest bond.", "A label such as Eu1 counts that element's sites, in the structure's order.", "The polarisation is averaged over about 0.1 eV.", "r²SCAN can make the volume of a compound of divalent Eu 5% too small."], "caution": "Some of these results are doubtful; see the notes after them.", "structure": {"cell": {"a": 12.54, "b": 4.23, "c": 13.331}, "sites": [["Eu", "4c", 0.0743, 0.25, 0.1078], ["Eu", "4c", 0.2748, 0.25, 0.2969], ["Eu", "4c", 0.3562, 0.25, 0.0053], ["In", "4c", 0.0493, 0.25, 0.6989], ["P", "4c", 0.052, 0.25, 0.3613], ["P", "4c", 0.0941, 0.25, 0.8884], ["P", "4c", 0.2461, 0.25, 0.6293]], "relaxed_in": "r²SCAN+rVV10", "starting_structure": "a measured one from the Crystallography Open Database"}, "values": {"magnetic_order": "ferromagnetic", "kind_of_order_is_decided_in_this_method": true, "net_moment_μB_per_formula_unit": 20.99, "magnetisation_T": 1.38, "site_moments_μB": {"Eu1": 6.77, "Eu2": 6.77, "Eu3": 6.81, "P1": -0.04, "P2": -0.08, "P3": -0.08}, "spin_polarisation_at_fermi_level_percent": 90, "list_of_orders": [{"order": "parallel spins", "energy_meV_per_magnetic_atom": 0}, {"order": "spins opposed in none of the Eu1–Eu2 pairs at 3.56 Å, none of the Eu1–Eu3 pairs at 3.79 Å, none of the Eu2–Eu3 pairs at 3.86 Å and all of the Eu1–Eu2 pairs at 3.96 Å", "energy_meV_per_magnetic_atom": 14.8}, {"order": "spins opposed in all of the Eu1–Eu2 pairs at 3.56 Å, none of the Eu1–Eu3 pairs at 3.79 Å, none of the Eu2–Eu3 pairs at 3.86 Å and none of the Eu1–Eu2 pairs at 3.96 Å", "energy_meV_per_magnetic_atom": 15.8}]}, "ground_state": {"method": "r²SCAN+rVV10", "program": "dft", "energy_above_hull_meV_per_atom": 20}, "notes_on_the_results": {"notes": ["By their coarse meshes of k-points, the list's energies can be several meV off.", "This is the lowest state found from 24 collinear starts. The list's distances and energies, per Eu, are from rougher runs with fewer k-points, on the structure relaxed from parallel spins. With the full k-points, and relaxed only where that promised a gain, the best other state lies 14.7 meV per Eu higher. The list leaves out further states, from +17.0 up.", "It isn't a half-metal: the minority spin has a gap of 1.17 eV, but the Fermi level lies 0.10 eV above it. r²SCAN puts europium's filled 4f states too high, which often closes a gap, and then makes its magnetic order and spin polarisation unreliable. In that functional the crystal's electrons nearly fill whole bands, so the real one may well be a semiconductor.", "r²SCAN+rVV10 can choose the wrong magnetic order in a metal."]}}